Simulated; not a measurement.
{"formula": "Sr2FeO3Br", "space_group": "P4/nmm", "property": "lattice thermal conductivity", "of": {"temperature_K": 600}, "method": {"name": "the phonons' Boltzmann equation with three-phonon, four-phonon and isotope scattering but none by spins, and wave-like tunnelling between branches, on forces from r²SCAN+U+rVV10", "program": "The DFT code, phono3py 4.13 and FourPhonon 1.3, with our own scripts for the force constants", "known_error": "In our test of r²SCAN+rVV10 near 300 K on 14 crystals of layers or chains, and none of molecules, it was typically a factor of 1.4 from the measured value, and mostly too high. None of those was a metal or a magnet, or held hydrogen."}, "notes": ["The conductivity is a mean over directions, for the perfect lattice as it is at 0 K, whether or not that survives to this temperature.", "The force constants were fitted to the forces in 38 randomly displaced supercells, with Born charges found by perturbation theory with PBEsol+U, on the crystal as relaxed in that, with a U of 3.5 eV on Fe.", "The strongest bonds set the cubic forces' share, which says little of a loosely held atom.", "The carriers' medians are weighted by the heat that each mode carries, and that of the free path needn't be the product of the other two. These medians follow whichever modes still carry the heat, so more scattering can raise them.", "Branches are counted from the lowest at each wavevector.", "The phonons' mesh has 507 wavevectors, and a listed mode's share of the heat is that of all its equivalent wavevectors together. The modes nearest Γ also stand for the longer waves that the mesh misses, so their shares, and those of the lowest frequencies, depend on the mesh. The four-phonon rates are sampled at random, so the lifetime and share of a mode that is scattered mostly that way can be far off.", "Tunnelling between branches is in the conductivity, and is left out of the shares of the heat and of the medians.", "An element's sites are numbered in the order in which the structure lists them.", "The heat capacity and the diffusivity too are the vibrations' alone.", "Wavevectors q are in the reciprocal axes of the conventional cell.", "The remaining notes are on the crystal's structure and ground state.", "In our tests on oxides, the gap in r²SCAN with a U missed measured ones by 0.5 eV on average, and was about as often too wide as too narrow.", "r²SCAN+U+rVV10 can choose the wrong magnetic order, or give one to a crystal that really has none."], "caution": "Some of these results are doubtful; see the notes after them.", "values": {"conductivity_W_per_m_K": 2.1, "conductivity_by_axis_W_per_m_K": {"a": 2.7, "b": 2.7, "c": null}, "isotopically_pure_conductivity_W_per_m_K": 2.1, "conductivity_in_100_nm_grains_W_per_m_K": 1.8, "frequency_below_which_heat_is_carried_in_100_nm_grains_cm-1": {"50%": 72, "90%": 359}, "percent_of_heat_by_the_lowest_three_branches_in_100_nm_grains": 49, "lattice_thermal_diffusivity_mm2_per_s": 0.86, "isochoric_heat_capacity_MJ_per_m3_K": 2.38, "heat_carriers": {"median_free_path_nm": 9.9, "median_speed_km_per_s": 2.6, "median_lifetime_ps": 3.6, "percent_of_heat_capacity_that_carries_half_the_heat": 1.5}, "frequency_below_which_heat_is_carried_cm-1": {"50%": 64, "90%": 332}, "percent_of_heat_by_frequency_cm-1": {"0 to 50": 36, "50 to 100": 36, "100 to 150": 6, "150 to 200": 3, "200 to 250": 2, "250 to 300": 5, "300 to 350": 3, "350 to 400": 3, "400 to 450": 2, "over 450": 4}, "percent_of_heat_by_branch": {"1": 22, "2": 18, "3": 15, "4": 6, "5": 7, "6": 4, "7 to 42": 29}, "modes_that_carry_the_most_heat": [{"branch": 3, "at": "q = (1/13, 0, 0)", "equivalent_wavevectors": 4, "frequency_cm-1": 35, "speed_km_per_s": 5.1, "lifetime_ps": 13, "percent_of_heat": 4.8}, {"branch": 1, "at": "q = (1/13, 0, 0)", "equivalent_wavevectors": 4, "frequency_cm-1": 18, "speed_km_per_s": 2.9, "lifetime_ps": 20, "percent_of_heat": 2.4}, {"branch": 1, "at": "q = (2/13, 1/13, 1/3)", "equivalent_wavevectors": 16, "frequency_cm-1": 37, "speed_km_per_s": 2.8, "lifetime_ps": 7.6, "percent_of_heat": 2.3}, {"branch": 2, "at": "q = (1/13, 0, 0)", "equivalent_wavevectors": 4, "frequency_cm-1": 25, "speed_km_per_s": 3.7, "lifetime_ps": 11, "percent_of_heat": 2.3}, {"branch": 2, "at": "q = (1/13, 0, 1/3)", "equivalent_wavevectors": 8, "frequency_cm-1": 31, "speed_km_per_s": 3.3, "lifetime_ps": 7.5, "percent_of_heat": 2.2}, {"branch": 3, "at": "q = (1/13, 0, 1/3)", "equivalent_wavevectors": 8, "frequency_cm-1": 38, "speed_km_per_s": 3.3, "lifetime_ps": 7.3, "percent_of_heat": 2.2}, {"branch": 2, "at": "q = (2/13, 1/13, 1/3)", "equivalent_wavevectors": 16, "frequency_cm-1": 47, "speed_km_per_s": 3.0, "lifetime_ps": 5.6, "percent_of_heat": 2.0}, {"branch": 1, "at": "q = (1/13, 1/13, 0)", "equivalent_wavevectors": 4, "frequency_cm-1": 24, "speed_km_per_s": 2.6, "lifetime_ps": 22, "percent_of_heat": 1.9}], "heat_capacity_weighted_anharmonic_linewidth_percent_of_frequency": 6.5, "cubic_forces_at_classical_thermal_displacements_percent_of_harmonic": 23, "four_phonon_percent_of_heat_carrying_phonons_scattering": 16, "tunnelling_percent_of_conductivity": 18}, "structure": {"origin_choice": 2, "cell": {"a": 3.929, "c": 15.15}, "sites": [["Sr", "2c", 0.25, 0.25, 0.0905], ["Sr", "2c", 0.25, 0.25, 0.3234], ["Fe", "2c", 0.25, 0.25, 0.8048], ["O", "2c", 0.25, 0.25, 0.9299], ["O", "4f", 0.75, 0.25, 0.2168], ["Br", "2c", 0.25, 0.25, 0.5848]], "relaxed_in": "r²SCAN+U+rVV10 (U = 2.5 eV on Fe)", "starting_structure": "a measured one from the Crystallography Open Database"}, "ground_state": {"method": "r²SCAN+U+rVV10", "program": "dft", "energy_above_hull_meV_per_atom": 0, "magnetic_order": "antiferromagnetic"}, "notes_on_the_results": {"notes": ["The lowest value by direction isn't settled, since much of it is tunnelling between modes, which this method overestimates across weakly bound layers or chains. So only the highest counts as a value.", "The forces are those of the antiferromagnetic state that was calculated, at 0 K. Its spins then have less symmetry than the crystal, so the fit averages the force constants over their domains, and misses the harmonic forces by 0.6%. Heat that the spins carry is left out, and so is their scattering of phonons. That scattering would lower the lattice's part, above all where the spins are disordered. In our test at 300 K, MnF₂, MnO and MnTe, and NiO and Fe₂O₃ with a U, came out at 0.7 to 1.4 times their measured conductivities, but Cr₂O₃ at 3.4 times.", "The conductivity would be 19% higher without four-phonon scattering, and 1% lower in the relaxation-time approximation.", "Our own correction for the longest sound waves, which phono3py's mesh samples poorly, gives 8% of the conductivity.", "The grains' walls are taken to scatter every phonon. The conductivity in grains includes 0.38 W/(m K) of tunnelling, which was calculated again with the walls' scattering added to the modes' widths.", "Tunnelling isn't calculated again for the mean values without four-phonon scattering and with one isotope of each element, but is held at 0.38 W/(m K).", "By the fitted force constants, the lowest optical mode at Γ is 49 cm⁻¹, moving the atoms mostly perpendicular to c, with 48% of its kinetic energy on Sr (35% on Sr2 and 13% on Sr1), 27% on Br, 14% on Fe and 10% on O; and the lowest mode of the waves that double the cell, at Z, is 24 cm⁻¹, moving the atoms mostly perpendicular to c, with 54% of its kinetic energy on Sr (32% on Sr1 and 23% on Sr2), 18% on Fe, 14% on O and 14% on Br. Under 40 cm⁻¹ the fit can be off by tens of cm⁻¹, and can hide a weak instability. A mode can be low because its atoms are heavy, so these shares needn't show which atom is held most loosely.", "At 600 K its phonons are strongly damped. Heat then also shifts their frequencies, which is left out, and can change the value by a third or more.", "A separate calculation of its harmonic spectrum, by frozen waves, found no imaginary mode at its own wavevectors."]}, "run_times": {"this_property": ["Drawing of randomly displaced supercells: 2 s on 4 vCPUs (AMD EPYC).", "r²SCAN+U+rVV10 single point, 42 runs (spin-polarised): from 15 s (84 atoms, 2 k-points) to 2.0 min (140 atoms, 2×2×2 k-mesh) on 16 vCPUs (AMD EPYC), summing to 28 min.", "PBEsol+U single point (28 atoms, 18 k-points, spin-polarised): 16 s on 4 vCPUs (AMD EPYC).", "PBEsol+U relaxation, 2 runs (28 atoms, spin-polarised): 17 s (18 k-points, 7 steps) and 22 s (100 k-points, 2 steps) on 16 vCPUs (AMD EPYC).", "PBEsol+U single point with band energies, 2 runs (28 atoms, 100 k-points, spin-polarised): 17 s (bands at 12 k-points) and 30 s (bands at 39 k-points) on 16 vCPUs (AMD EPYC).", "PBEsol+U DFPT permittivity and Born charges with their ground state (28 atoms, 32 k-points, further k-points of its own for the field's response, spin-polarised): 73 s on 16 vCPUs (AMD EPYC).", "phono3py and FourPhonon, phonon Boltzmann transport with three-phonon scattering and randomly sampled four-phonon processes, after a fit of force constants to given forces (14 atoms, 507 three-phonon q-points): 3.9 min on 16 vCPUs (AMD EPYC).", "Together these used 9.2 vCPU-hours."]}}